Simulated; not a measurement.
{"formula": "MgGeP2", "space_group": "I-42d", "property": "effective masses", "method": {"name": "r²SCAN without spin–orbit coupling or phonons, as the bare bands' conductivity masses, averaged over each edge's carriers at 300 K", "program": "The DFT code and BoltzTraP2 26.3.1", "known_error": "In our tests against HSE06 with spin–orbit coupling, r²SCAN's mean masses were 8% off for the electrons of 12 semiconductors and 13% off for the holes of nine, which were mostly too light."}, "notes": ["A carrier's mass is the harmonic mean over directions.", "The distance to the next band is the least at one k-point, among the states within 0.1 eV of the edge.", "The remaining notes are on the crystal's structure and ground state.", "The gap in r²SCAN is typically 20 to 30% too narrow, by our tests."], "values": {"electron_mass_mₑ": 0.43, "electron_masses_by_direction_mₑ": {"in the ab plane": 0.45, "along c": 0.4}, "electron_density_of_states_mass_mₑ": 0.77, "effective_density_of_conduction_states_at_300_K_per_cm3": 1.7e+19, "conduction_bottom_at": "Γ", "distance_to_the_next_conduction_band_eV": 0.0, "hole_mass_mₑ": 0.49, "hole_masses_by_direction_mₑ": {"in the ab plane": 0.61, "along c": 0.35}, "hole_density_of_states_mass_mₑ": 0.48, "effective_density_of_valence_states_at_300_K_per_cm3": 8.2e+18, "valence_top_at": "Γ", "distance_to_the_next_valence_band_eV": 0.15}, "structure": {"cell": {"a": 5.766, "c": 10.611}, "sites": [["Mg", "4a", 0, 0, 0], ["Ge", "4b", 0, 0, 0.5], ["P", "8d", 0.2805, 0.25, 0.125]], "relaxed_in": "r²SCAN", "starting_structure": "a calculated one from the Materials Project"}, "ground_state": {"method": "r²SCAN", "program": "dft", "energy_above_hull_meV_per_atom": 4, "magnetic_order": "none"}, "run_times": {"this_property": ["r²SCAN single point with band energies (8 atoms, 75 k-points, bands at 38 k-points): 10 s on 4 vCPUs (AMD EPYC).", "r²SCAN single point with band energies, 5 runs (8 atoms, 75 k-points): from 9 s (bands at 192 k-points) to 15 s (bands at 320 k-points) on 16 vCPUs (AMD EPYC), summing to 57 s.", "BoltzTraP2, band interpolation and Boltzmann transport (8 atoms, 7 bands, 695 irreducible k-points): 17 s on 4 vCPUs (AMD EPYC).", "Together these used 17 vCPU-minutes."]}}